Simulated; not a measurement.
{"formula": "Ta2Ru3Sn2", "space_group": "R3m", "property": "Seebeck coefficient against doping and temperature", "of": {"carriers": "holes"}, "method": {"name": "Boltzmann equation at a constant relaxation time, on HSE06's bands with spin–orbit coupling, as our own script fitted them to its levels and r²SCAN's", "program": "The DFT code and BoltzTraP2 26.3.1", "known_error": "In our tests on 16 doped crystals with gaps under 1 eV in r²SCAN, it missed 66 measured coefficients by 20 μV/K in the median, and nine in ten by under 70."}, "notes": ["BoltzTraP2 interpolated the bands from 218 k-points that symmetry leaves distinct, and misses further points near the edges by about 3 meV.", "In an intermetallic compound of a transition metal, HSE06 can make the gap far too wide.", "Each mass is that of one parabolic band with as many holes and the same conductivity or Seebeck coefficient. Those are of the holes alone, and count the undoped crystal's own among them.", "The values without an axis are for grains of all orientations side by side.", "While one sign of carrier conducts, the coefficient depends on how the relaxation time changes with energy, and not on its length. The second set of values has scattering in proportion to the density of states, which in doped crystals missed measurements by more, nearly always falling short, and sometimes had the wrong sign.", "The highest power factor is sought among the dopings of 10¹⁷ to 10²¹ per cm³ that give the coefficient the carriers' own sign, and leave the Fermi level within 0.5 eV of the gap.", "Doping only moves the Fermi level in the static crystal's bands, which is crude at 10²¹ per cm³. Phonon drag and polarons are left out, and whether the crystal can be so doped or so heated isn't calculated.", "The remaining notes are on the crystal's structure and ground state.", "In an intermetallic compound, boride, carbide or silicide of a transition metal, the gap in r²SCAN can be too wide as well as too narrow."], "caution": "Some of these results are doubtful; see the notes after them.", "structure": {"cell": {"a": 4.431, "c": 21.524}, "sites": [["Ta", "3a", 0, 0, 0], ["Ta", "3a", 0, 0, 0.4939], ["Ru", "3a", 0, 0, 0.1239], ["Ru", "3a", 0, 0, 0.6198], ["Ru", "3a", 0, 0, 0.8724], ["Sn", "3a", 0, 0, 0.254], ["Sn", "3a", 0, 0, 0.743]], "relaxed_in": "r²SCAN", "starting_structure": "a calculated one from the Open Quantum Materials Database"}, "values": {"net_doping_per_cm3": [1e+18, 1e+19, 1e+20, 1e+21], "seebeck_coefficient_microvolt_per_K": {"300 K": [467, 280, 157, 47], "600 K": [626, 431, 250, 88], "900 K": [344, 487, 301, 122]}, "seebeck_coefficient_with_scattering_by_density_of_states_microvolt_per_K": {"300 K": [368, 174, 51, 32], "600 K": [497, 304, 144, 58], "900 K": [122, 378, 210, 77]}, "seebeck_coefficient_by_axis_microvolt_per_K": {"a": {"300 K": [488, 303, 179, 49], "600 K": [649, 454, 267, 91], "900 K": [398, 501, 311, 124]}, "c": {"300 K": [441, 252, 119, 40], "600 K": [581, 386, 211, 78], "900 K": [222, 451, 271, 116]}}, "conductivity_over_relaxation_time_1e18_per_ohm_m_s": {"300 K": [0.042, 0.41, 3.8, 39], "600 K": [0.039, 0.39, 3.8, 37], "900 K": [0.062, 0.38, 3.7, 35]}, "conductivity_over_relaxation_time_by_axis_1e18_per_ohm_m_s": {"a": {"300 K": [0.034, 0.34, 3.6, 46], "600 K": [0.039, 0.39, 4.0, 44], "900 K": [0.065, 0.41, 4.1, 41]}, "c": {"300 K": [0.058, 0.56, 4.1, 25], "600 K": [0.039, 0.38, 3.4, 24], "900 K": [0.056, 0.31, 2.9, 23]}}, "undoped_seebeck_coefficient_microvolt_per_K": {"600 K": -231, "900 K": -81}, "undoped_seebeck_coefficient_with_scattering_by_density_of_states_microvolt_per_K": {"600 K": -371, "900 K": -254}, "undoped_seebeck_coefficient_by_axis_microvolt_per_K": {"a": {"600 K": -182, "900 K": -13}, "c": {"600 K": -313, "900 K": -210}}, "undoped_conductivity_over_relaxation_time_1e18_per_ohm_m_s": {"600 K": 0.0018, "900 K": 0.053}, "undoped_conductivity_over_relaxation_time_by_axis_1e18_per_ohm_m_s": {"a": {"600 K": 0.0017, "900 K": 0.052}, "c": {"600 K": 0.002, "900 K": 0.055}}, "undoped_carriers_of_each_sign_per_cm3": {"600 K": 1.6e+16, "900 K": 5.9e+17}, "fermi_level_below_the_valence_band_top_eV": {"300 K": [-0.07, -0.01, 0.08, 0.26], "600 K": [-0.22, -0.1, 0.04, 0.25], "900 K": [-0.37, -0.21, -0.02, 0.23]}, "conductivity_mass_in_electron_masses": {"300 K": [0.67, 0.68, 0.75, 0.72], "600 K": [0.72, 0.73, 0.74, 0.76], "900 K": [0.76, 0.76, 0.76, 0.81]}, "seebeck_mass_in_electron_masses": {"300 K": [0.81, 0.87, 1.4, 1.6], "600 K": [1.4, 1.4, 1.6, 1.5], "900 K": [1.6, 1.6, 1.6, 1.5]}, "highest_power_factor_over_relaxation_time_1e10_W_per_m_K2_s": {"300 K": 15, "600 K": 36, "900 K": 55}, "doping_at_that_power_factor_per_cm3": {"300 K": 4e+20, "600 K": 4e+20, "900 K": 6e+20}, "seebeck_coefficient_at_that_power_factor_microvolt_per_K": {"300 K": 100, "600 K": 144, "900 K": 159}, "gap_of_these_bands_eV": 0.84}, "ground_state": {"method": "r²SCAN", "program": "dft", "energy_above_hull_meV_per_atom": 0, "magnetic_order": "none"}, "notes_on_the_results": {"notes": ["The bands are r²SCAN's, corrected by a fit to HSE06's own levels at 44 k-points. Near the edges the fit misses a point that is left out of it by about 8 meV, on average.", "The bands have a gap of 0.84 eV, against a gap of 0.46 eV in r²SCAN with spin–orbit coupling. HSE06 was made self-consistent on a thin k-mesh, which can widen a narrow gap by about 0.05 eV.", "Within 0.3 eV of their top, the valence bands have maxima at Γ (one valley) and at Γ (one valley, shared by 3 bands of one spin, 0.11 eV lower). Where the coupling parts the spins, a valley that is named for a point may lie beside it.", "The undoped crystal's own electrons and holes change the coefficient by 10 μV/K or more up to 10¹⁸ per cm³ at 900 K, and the second set's often at heavier doping and lower temperature too. Those values hang on the gap, and on giving electrons and holes the same relaxation time.", "The undoped values hang on the gap, and the coefficient above all on the assumption that electrons and holes have the same relaxation time. At 600 K they hold only for a perfect crystal, since a real one's defects can outnumber so few carriers. At 300 K the gap is too wide for the sums to give them."]}, "run_times": {"this_property": ["r²SCAN+SOC single point with band energies, 3 runs (7 atoms, 196 k-points): from 16 s (bands at 42 k-points) to 26 s (bands at 109 k-points) on 16 vCPUs (AMD EPYC), summing to 67 s.", "r²SCAN+SOC single point with band energies, 2 runs (7 atoms, 196 k-points): 25 s (bands at 7 k-points) and 29 s (bands at 8 k-points) on 4 vCPUs (AMD EPYC).", "Gaussian-process model of a hybrid's correction to the bands, 3 runs: 1 to 2 s each on 4 vCPUs (AMD EPYC), summing to 5 s.", "HSE06+SOC single point with band energies, 2 runs (7 atoms, 32 k-points, light settings): 1.9 min (bands at 20 k-points) and 1.9 min (bands at 16 k-points) on 16 vCPUs (AMD EPYC).", "BoltzTraP2, band interpolation and Boltzmann transport (7 atoms, 16 bands, 218 irreducible k-points): 8 s on 4 vCPUs (Intel Xeon).", "BoltzTraP2, band interpolation and search for valleys (7 atoms, 16 bands, 218 irreducible k-points): 4 s on 4 vCPUs (AMD EPYC).", "Together these used 84 vCPU-minutes."]}}